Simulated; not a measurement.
{"formula": "Bi4MnSe7", "space_group": "C2/m", "property": "band gap", "method": {"name": "HSE06, without phonons or spin–orbit coupling", "program": "dft", "known_error": "In our tests on 44 magnetic insulators of 3d metals, HSE06 missed the measured gap, mostly an edge of absorption, by 0.7 eV on average, and was usually too wide."}, "notes": ["Whether the gap is direct is judged in the zone of the magnetic cell, which is twice as large as the crystal's primitive cell and folds its bands.", "Spin–orbit coupling, which is left out, may narrow or close this gap.", "In our tests on 266 insulators with bismuth, it took 0.45 eV off the gap in the median, and up to 1.7.", "HSE06 with spin–orbit coupling isn't set up here for magnets.", "The remaining notes are on the crystal's structure and ground state.", "A non-collinear magnetic order, of which none was calculated, may be lower.", "The ground state's band edges weren't searched for again with spin–orbit coupling, so its gap with that may be too wide. The ground state's two gaps alone don't show whether spin–orbit coupling has inverted the bands.", "r²SCAN+rVV10 can choose the wrong magnetic order, or give one to a crystal that really has none."], "structure": {"cell": {"a": 13.381, "b": 4.106, "c": 12.397, "beta": 104.91}, "sites": [["Bi", "4i", 0.1221, 0, 0.4275], ["Bi", "4i", 0.3204, 0, 0.1604], ["Mn", "2a", 0, 0, 0], ["Se", "2d", 0, 0.5, 0.5], ["Se", "4i", 0.028, 0, 0.8014], ["Se", "4i", 0.258, 0, 0.6464], ["Se", "4i", 0.3519, 0, 0.9497]], "relaxed_in": "r²SCAN+rVV10", "starting_structure": "a calculated one, made by putting other elements into a structure from the Materials Project or the Crystallography Open Database and relaxing it with the learned potential PET-OMat"}, "values": {"band_gap_eV": 1.27, "gap_type": "indirect", "least_direct_gap_eV": 1.35, "band_gap_with_spin_orbit_eV": null}, "ground_state": {"method": "r²SCAN+rVV10", "program": "dft", "energy_above_hull_meV_per_atom": 11, "band_gap_eV": 0.89, "band_gap_with_spin_orbit_eV": 0.24, "magnetic_order": "antiferromagnetic"}, "run_times": {"this_property": ["HSE06 single point with band energies (24 atoms, 15 k-points, bands at 12 k-points, spin-polarised): 1.9 min on 32 vCPUs (AMD EPYC).", "PBEsol+U single point (24 atoms, 4 k-points, spin-polarised): 13 s on 4 vCPUs (AMD EPYC).", "HSE06 single point (24 atoms, 15 k-points, spin-polarised): 5.5 min on 32 vCPUs (AMD EPYC).", "Together these used 4.0 vCPU-hours."]}}